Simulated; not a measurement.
{"formula": "Cs2AgSbCl6", "space_group": "Fm-3m", "property": "each d shell's own U and V, and the gap and moments with them", "method": {"name": "linear response for U and V in r²SCAN, starting from the crystal as relaxed in r²SCAN+rVV10", "program": "dft", "settings": {"element": "Ag"}, "run_in": "r²SCAN+U+V", "as_run": ["Linear response in the DFT code, in r²SCAN, gives this crystal no U. Ag has a full d shell, with every orbital at least 98% filled, and a full shell barely responds to a shift of its levels, so that a U from it would mean nothing."], "in_general": "U, the repulsion within a d shell, and V, that with the ligands' p shells, come from their occupations' response to shifted levels, self-consistently in r²SCAN, on the ground state's structure and magnetic order. A U belongs to its functional and orbitals, here the 2+ ions'. Gaps missed measured ones by 0.4 eV on average in chlorides, bromides and chalcogenides, and 1 in oxides. MnF₂'s is over 3 eV too narrow. The DFT code calculates the states, their responses and each U and V. Our own scripts take means, gaps and orbitals' shares from its outputs, and the middle of any V that it gives only as a range."}, "structure": {"cell": {"a": 10.616}, "sites": [["Cs", "8c", 0.25, 0.25, 0.25], ["Ag", "4a", 0, 0, 0], ["Sb", "4b", 0.5, 0.5, 0.5], ["Cl", "24e", 0.2512, 0, 0]], "relaxed_in": "r²SCAN+rVV10", "starting_structure": "a measured one from the Crystallography Open Database"}, "values": {"mean_U_by_linear_response_in_r²SCAN_in_eV": null, "mean_V_to_the_ligands_by_linear_response_in_r²SCAN_in_eV": null, "band_gap_by_r²SCAN+U+V_in_eV": null, "band_gap_by_r²SCAN+U_with_its_own_U_and_no_V_in_eV": null, "largest_moment_of_an_atom_by_r²SCAN+U+V_in_μB": null}, "notes_on_the_results": {"notes": ["Linear response in the DFT code, in r²SCAN, gives this crystal no U. Ag has a full d shell, with every orbital at least 98% filled, and a full shell barely responds to a shift of its levels, so that a U from it would mean nothing."]}, "run_times": {"this_calculation": ["r²SCAN+U+V ground state (10 atoms, 2×2×2 k-mesh): 4 s on 4 vCPUs (AMD EPYC)."]}}